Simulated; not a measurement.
{"formula": "Zr4AlC3", "space_group": "P6_3/mmc", "property": "orbital make-up of the electronic states", "method": {"name": "r²SCAN, with Löwdin's projections of the states", "program": "our DFT code", "known_error": "In our tests on 61 crystals, our DFT code and VASP agreed within 0.05 eV on a centre and 1 point on a share nine times in ten, but another choice of orbitals often changes a share by 10 to 60% of itself, and typically moves a centre by 0.1 eV, or by 0.3 for an early metal's d and 0.7 for a metal's p."}, "notes": ["Our DFT code projects the states on free atoms' orbitals, made orthogonal by Löwdin's method, and our own script averages over energy, so counts and shares are approximate.", "A shell's centre is the mean energy of the middle 80% of its filled states, over all its element's atoms, and its marks are the means around their 10% and 90% points. Its count includes its share of the bonds, so a formally empty shell has one too.", "Energies are from the Fermi level, and states are counted down to −17 eV. A shell may have gaps between its marks, so its centre is a mean and needn't be a level. Weight in a distant band can pull a mark far out, and the centre too.", "Densities of states are of both spins, and are converged to about 5%, except beside narrow peaks and in dips. Those at the Fermi level are averaged over about 0.1 eV, so beside a steep edge they take in its tail.", "The rest of the states lies in shells that aren't named, such as most elements' outer s, or in no orbital, as between the atoms. Most metals' empty p shells aren't projected on, so their neighbours' counts and shares take in part of that weight."], "values": {"filled_shells": {"Zr 4d": {"electrons_per_atom": 2.8, "centre_eV": null, "lower_mark_eV": null, "upper_mark_eV": -0.7}, "Al 3p": {"electrons_per_atom": 2.2, "centre_eV": -1.85, "lower_mark_eV": -5.3, "upper_mark_eV": -0.6}, "C 2p": {"electrons_per_atom": 3.3, "centre_eV": -2.9, "lower_mark_eV": -4.3, "upper_mark_eV": -1.7}}, "states_at_the_fermi_level_per_eV_per_atom": 0.18, "mean_states_per_eV_per_atom_in_ranges_from_the_fermi_level": {"−1.5 to 0 eV": 0.39, "−0.3 to 0 eV": 0.21, "0 to 0.3 eV": 0.2, "0 to 1.5 eV": 0.27}, "shares_at_the_fermi_level_percent": {"Zr 4d": 76, "Al 3p": 11, "C 2p": 7, "the rest": 6}, "states_at_the_fermi_level_per_eV_per_atom_of_its_element": {"Zr 4d": 0.28, "Al 3p": 0.17, "C 2p": 0.034}}, "structure": {"cell": {"a": 3.341, "c": 25.3}, "sites": [["Zr", "4e", 0, 0, 0.1562], ["Zr", "4f", "1/3", "2/3", 0.0519], ["Al", "2c", "1/3", "2/3", 0.25], ["C", "2a", 0, 0, 0], ["C", "4f", "1/3", "2/3", 0.61]], "relaxed_in": "r²SCAN", "starting_structure": "a calculated one, made by putting other elements into a structure from the Materials Project or the Crystallography Open Database and relaxing it with the learned potential PET-OMat"}, "ground_state": {"method": "r²SCAN", "program": "our DFT code", "energy_above_hull_meV_per_atom": 16, "magnetic_order": "none"}, "notes_on_the_results": {"notes": ["Part of Zr 4d lies far down, among the s bands, which pull its lower mark down to −8.1 eV, and can pull its centre too, which comes out at −2.87 eV, so neither is given as a value.", "Within 1.5 eV of the Fermi level the density of states, per eV and atom and averaged over about 0.1 eV, is highest (0.92) at −0.90 eV. It stays above half of that from −1.13 to −0.73 eV. Within 1.5 eV of the Fermi level it is lowest (0.18) at the Fermi level."]}, "run_times": {"this_property": ["Our DFT code, r²SCAN single point with density of states (16 atoms, 432 k-points, 1,587-point k-mesh for the density of states): 19 s on 16 vCPUs (AMD EPYC)."]}}